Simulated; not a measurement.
{"formula": "RhSi", "space_group": "P2_13", "property": "orbital make-up of the electronic states", "method": {"name": "r²SCAN, with Löwdin's projections of the states", "program": "our DFT code", "known_error": "In our tests on 61 crystals, our DFT code and VASP agreed within 0.05 eV on a centre and 1 point on a share nine times in ten, but another choice of orbitals often changes a share by 10 to 60% of itself, and typically moves a centre by 0.1 eV, or by 0.3 for an early metal's d and 0.7 for a metal's p."}, "notes": ["Our DFT code projects the states on free atoms' orbitals, made orthogonal by Löwdin's method, and our own script averages over energy, so counts and shares are approximate.", "A shell's centre is the mean energy of the middle 80% of its filled states, over all its element's atoms, and its marks are the means around their 10% and 90% points. Its count includes its share of the bonds, so a formally empty shell has one too.", "Energies are from the Fermi level, and states are counted down to −12 eV, or −17 for Si 3p. A shell may have gaps between its marks, so its centre is a mean and needn't be a level. Weight in a distant band can pull a mark far out, and the centre too.", "Densities of states are of both spins, and are converged to about 5%, except beside narrow peaks and in dips. Those at the Fermi level are averaged over about 0.1 eV, so beside a steep edge they take in its tail.", "The rest of the states lies in shells that aren't named, such as most elements' outer s, or in no orbital, as between the atoms. Most metals' empty p shells aren't projected on, so their neighbours' counts and shares take in part of that weight.", "The remaining notes are on the crystal's structure and ground state.", "A real form can lie above another if it is made at high pressure or temperature. DFT can also misrank two forms, as r²SCAN puts rutile above anatase, and hcp Co above bcc."], "caution": "The crystal's structure or ground state is in some doubt; see the notes after the results.", "values": {"filled_shells": {"Rh 4d": {"electrons_per_atom": 8.4, "centre_eV": -3.54, "lower_mark_eV": -6.6, "upper_mark_eV": -1.2}, "Si 3p": {"electrons_per_atom": 2.6, "centre_eV": -5.1, "lower_mark_eV": -9.2, "upper_mark_eV": -1.4}}, "states_at_the_fermi_level_per_eV_per_atom": 0.12, "mean_states_per_eV_per_atom_in_ranges_from_the_fermi_level": {"−1.5 to 0 eV": 0.5, "−0.3 to 0 eV": 0.26, "0 to 0.3 eV": 0.065, "0 to 1.5 eV": 0.23}, "shares_at_the_fermi_level_percent": {"Rh 4d": 65, "Si 3p": 24, "the rest": 11}, "states_at_the_fermi_level_per_eV_per_atom_of_its_element": {"Rh 4d": 0.15, "Si 3p": 0.058}}, "structure": {"cell": {"a": 4.682}, "sites": [["Rh", "4a", 0.0974, 0.0974, 0.0974], ["Si", "4a", 0.408, 0.408, 0.408]], "relaxed_in": "r²SCAN", "starting_structure": "a calculated one from the Materials Project"}, "ground_state": {"method": "r²SCAN", "program": "our DFT code", "energy_above_hull_meV_per_atom": 39, "magnetic_order": "none"}, "notes_on_the_results": {"notes": ["Within 1.5 eV of the Fermi level the density of states, per eV and atom and averaged over about 0.1 eV, is highest (0.76) at −1.20 eV. Within 1.5 eV of the Fermi level it is lowest (0.056) at +0.15 eV.", "The remaining notes are on the crystal's structure and ground state.", "The crystal lies 39 meV per atom above another structure of this formula, one from the Materials Project in space group Pnma."]}, "run_times": {"this_property": ["Our DFT code, r²SCAN single point with density of states (8 atoms, 8×8×8 k-mesh, 14×14×14 k-mesh for the density of states): 35 s on 4 vCPUs (AMD EPYC)."]}}